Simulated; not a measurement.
{"formula": "BeSe", "space_group": "P6_3mc", "property": "point defect", "of": {"defect": "N on Se's site"}, "method": {"name": "r²SCAN supercell at one k-point, searched from several starting structures in PBEsol, corrected for its size, and set against HSE06's band edges", "program": "VASP 6.6.1, with our DFT code for the band edges and the permittivity, and pydefect 0.10.1 for the correction", "known_error": "Twenty-four acceptors' levels were 0.26 eV from measured ones on average, and mostly too deep; formation energies were 0.5 eV off for Schottky and Frenkel pairs, nearly all in halides, and a like calculation of neutral oxygen vacancies was 0.8 eV off."}, "notes": ["Charges from +1 to −1 were calculated, in a supercell of 56 atoms whose images lie 9.6 Å apart. There, at one mean-value k-point, away from Γ, VASP relaxed nine defect structures with PBEsol, and then, with r²SCAN, the best at each charge that the defect held. A relaxation stops, often at its first step in the second functional, once it is predicted to gain under 4 meV more in the first or 8 meV in the second, and that gain is counted. One that runs out of steps may have up to 50 meV left. The size correction (after Kumagai and Oba) uses a static permittivity of 7.3 to 7.7 by axis.", "The remaining notes are on the crystal's structure and ground state.", "The gap in r²SCAN is typically 20 to 30% too narrow, by our tests."], "caution": "Some of these results are doubtful; see the notes after them.", "values": {"host_band_gap_eV": 4.12, "stable_charges": [0, -1], "transition_levels": [{"charges": "0/-1", "above_valence_band_eV": 0.19, "below_conduction_band_eV": 3.93, "kind": "shallow acceptor"}], "formation_energy_with_fermi_level_at_valence_band_top_eV": {"0": 2.46, "-1": 2.65}, "formation_energy_with_fermi_level_in_mid_gap_eV": 0.59, "growth_for_these_energies": {"favours_the_defect": "most", "chemical_potentials_from_elements_at_0_K_eV": {"N": -1.03, "Se": -0.52}, "in_equilibrium_with": ["N₂ gas at 1000 K and 1 bar", "solid Be₃N₂ from the Materials Project"]}}, "structure": {"cell": {"a": 3.64, "c": 6.004}, "sites": [["Be", "2b", "1/3", "2/3", 0], ["Se", "2b", "1/3", "2/3", 0.3738]], "relaxed_in": "r²SCAN", "starting_structure": "a calculated one from the Alexandria database"}, "ground_state": {"method": "r²SCAN", "program": "our DFT code", "energy_above_hull_meV_per_atom": 7, "magnetic_order": "none"}, "notes_on_the_results": {"notes": ["Aligned by the mean electrostatic potential, HSE06's valence-band top lies 0.32 eV below r²SCAN's, and its conduction-band bottom 0.09 eV above r²SCAN's, whose gap is 3.71 eV with the supercell's settings. Unless it is said below, a deep level stays put while those edges move, so its depth changes by that edge's shift.", "The level (0/−1) is shallow: no deeper state of its hole was found by a search that began in PBEsol, and a hydrogen-like model with a calculated band mass of 0.75 free-electron masses binds it by roughly 0.19 eV.", "At a charge of −1, it has 4 Be at 1.70 Å, where Se had 4 Be at 2.24 Å.", "With the Fermi level at the valence-band top, the formation energy is 3.51 eV at a charge of +1. By these runs that charge is never stable, and in a larger cell the defect may not keep it.", "N₂ is taken as no richer than at 1000 K and 1 bar, and all else is at 0 K. With the Fermi level less than 1.47 eV below the conduction-band bottom its energy is below zero, so it would form until it had pushed the Fermi level back.", "Only the nearest neighbours are listed, so longer bonds may be left out. HSE06 often makes so wide a gap too narrow, by a few tenths of an eV or, in the widest, by over 2 eV, so levels may lie further from one edge or both than is given, and one just inside the true gap may be missed. The edges' error also passes into the formation energies of charged states, and of those with a shallow or localised carrier.", "The remaining notes are on the crystal's structure and ground state.", "The crystal lies 7 meV per atom above another structure of this formula, one from the Materials Project in space group F-43m."]}, "run_times": {"this_property": ["Our DFT code, r²SCAN single point (4 atoms, 196 k-points): 4 s on 4 vCPUs (Intel Xeon).", "Our DFT code, HSE06 single point with band energies (4 atoms, 75 k-points, bands at 4 k-points): 7 s on 16 vCPUs (AMD EPYC).", "Our DFT code, r²SCAN single point with band energies (4 atoms, 320 k-points, bands at 4 k-points): 4 s on 4 vCPUs (Intel Xeon).", "Our DFT code, r²SCAN DFPT Γ-point phonons, permittivity and Born charges with their ground state (4 atoms, 196 k-points, further k-points of its own for the field's response): 19 s on 4 vCPUs (AMD EPYC).", "pydefect, finite-size charge corrections, 8 runs: 2 to 3 s each on 4 vCPUs (Intel Xeon), summing to 18 s.", "Its runs, timed or not, include those on the perfect crystal, and any on an element, but not those behind its hull of competing phases."]}}